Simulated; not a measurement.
{"formula": "Ba2Bi2O2S3", "space_group": "C2/m", "property": "lattice thermal conductivity", "of": {"temperature_K": 600}, "method": {"name": "the phonons' Boltzmann equation with three-phonon, four-phonon and isotope scattering, and wave-like tunnelling between branches, on forces from r²SCAN+rVV10", "program": "The DFT code, phono3py 4.13 and FourPhonon 1.3, with our own scripts for the force constants", "known_error": "In our tests near 300 K, some in PBEsol, crystals that were too anharmonic for this method or had imaginary modes came out at 0.3 to 4 times the measured value."}, "notes": ["The crystal is taken as perfectly ordered, and any mixing of its elements on one kind of site, as in a solid solution, would usually lower the conductivity, and greatly if their masses differ widely.", "Wavevectors q are in the reciprocal axes of the conventional cell.", "The vibrations are calculated without spin–orbit coupling, which can shift them with such heavy atoms.", "The remaining notes are on the crystal's structure and ground state.", "Without spin–orbit coupling, the gap in r²SCAN+rVV10 of a compound of Pb, Bi or Po can be far wider than the real one, as it is in PbTe and Bi₂Te₃.", "With spin–orbit coupling a gap in r²SCAN+rVV10 is usually too narrow, so it needn't be nearer the real one than the gap without."], "caution": "Some of these results are doubtful; see the notes after them.", "structure": {"cell": {"a": 13.59, "b": 4.06, "c": 9.697, "beta": 124.8}, "sites": [["Ba", "4i", 0.0911, 0, 0.3905], ["Bi", "4i", 0.3139, 0, 0.8697], ["O", "4i", 0.3147, 0, 0.6573], ["S", "2a", 0, 0, 0], ["S", "4i", 0.3581, 0, 0.2723]], "relaxed_in": "r²SCAN+rVV10", "starting_structure": "a calculated one, made by putting other elements into a structure from the Materials Project or the Crystallography Open Database and relaxing it with the learned potential PET-OMat"}, "values": {"conductivity_W_per_m_K": null}, "ground_state": {"method": "r²SCAN+rVV10", "program": "dft", "energy_above_hull_meV_per_atom": 0, "magnetic_order": "none"}, "notes_on_the_results": {"notes": ["The conductivity isn't settled, since at 600 K the calculated widths of its phonons are on average 8.7% of their frequencies, and we trust this perturbation theory only up to 8%. The fitted force constants give no imaginary phonon.", "The solution itself came to 1.02 W/(m K), as a mean over directions. That and the figures below may be far off, and count as no values. In our tests, crystals that were too anharmonic mostly came out at 0.4 to 0.9 times their measured conductivities, but CuI at 4 times. The force constants were fitted to the forces in 158 randomly displaced supercells, with Born charges found by perturbation theory with r²SCAN.", "By direction, the solution came to 0.79 W/(m K) along a, 1.52 along b and 0.63 along c, and its principal values are 0.63, 0.92 and 1.52. The lowest lies 8° from c.", "The heat capacity is 1.66 MJ/(m³ K). In displacements as large as classical thermal motion's, the cubic forces are 26% of the harmonic ones. The strongest bonds set that figure, which says little of a loosely held atom. Over all the modes, most of which carry little heat, the phonons' widths are on average 8.7% of their frequencies. Four-phonon collisions make 22% of the scattering of those that carry the heat.", "Half of the heat is carried by phonons below 41 cm⁻¹, and nine tenths below 202, in a spectrum that reaches 590 and whose widest gap runs from 351 to 527. Half is carried by free paths of over 4.9 nm, in modes that hold 1.7% of the heat capacity. Half is carried by phonons that are faster than 1.7 km/s, and half by those that live longer than 3.0 ps. These medians follow whichever modes still carry the heat, so more scattering can raise them. Those figures are of the mean over directions. In the worst one, half of the heat is carried by modes that hold 0.32% of the heat capacity, and the carriers' velocities have a median component that way of 1.2 km/s, and their lifetimes a median of 6.8 ps. In the best, those are 3.3%, 1.4 km/s and 1.8 ps.", "By frequency, in steps of 50 cm⁻¹ from zero, the shares of the heat are 57, 22, 8, 3, 2, 1 and 4%, with 3% above 350. By branch, counted from the lowest at each wavevector, the first 6 carry 21, 20, 18, 6, 3 and 3%, and the other 21 together 29%.", "These are the 8 modes with the largest shares of the heat on this mesh of 1,050 wavevectors, each with its number of equivalent wavevectors, its frequency, speed and lifetime, and their joint share: branch 3 at q = (1/5, 0, −1/7), ×2, 18 cm⁻¹, 3.1 km/s, 43 ps, 3.5%; branch 1 at q = (1/5, 0, 0), ×2, 12 cm⁻¹, 2.0 km/s, 58 ps, 2.0%; branch 3 at q = (0, 0, 1/7), ×2, 22 cm⁻¹, 3.6 km/s, 16 ps, 1.8%; branch 3 at q = (1/5, 0, 0), ×2, 24 cm⁻¹, 3.9 km/s, 13 ps, 1.8%; branch 2 at q = (1/5, 1/15, 0), ×4, 17 cm⁻¹, 2.0 km/s, 28 ps, 1.7%; branch 1 at q = (1/5, 1/15, −1/7), ×4, 14 cm⁻¹, 1.9 km/s, 30 ps, 1.6%; branch 1 at q = (0, 1/15, 0), ×2, 9 cm⁻¹, 1.7 km/s, 54 ps, 1.5%; branch 2 at q = (0, 1/15, 1/7), ×4, 18 cm⁻¹, 2.2 km/s, 20 ps, 1.5%. The modes nearest Γ also stand for the longer waves that the mesh misses, so their shares, and those of the lowest frequencies, depend on the mesh. The four-phonon rates are sampled at random, so the lifetime and share of a mode that is scattered mostly that way can be far off.", "It would be 25% higher without four-phonon scattering, the same with one isotope of each element, and 1% lower by relaxation times, which treat every collision as resisting the flow. Tunnelling between modes gives 27% of it, or 0.28 W/(m K), which is left out of the shares of the heat above. Our own correction for the longest sound waves, which phono3py's mesh samples poorly, gives 8% of the conductivity. In grains of 100 nm, whose walls scatter every phonon, it is 0.91 W/(m K), or 89% as much. That includes 0.28 W/(m K) of tunnelling, which was calculated again with the walls' scattering added to the modes' widths. Of the heat in those grains, tunnelling aside, half is carried below 51 cm⁻¹ and nine tenths below 228, and the lowest three branches carry 52%. With tunnelling, the conductivity within such a grain is 0.65 W/(m K) along a, 1.41 along b and 0.53 along c. Tunnelling isn't calculated again for the mean values without four-phonon scattering and with one isotope of each element, but is held at 0.28 W/(m K).", "By the fitted force constants, the lowest optical mode at Γ is 47 cm⁻¹, moving the atoms mostly along b, with 84% of its kinetic energy on Bi and 13% on Ba; and the lowest mode of the waves that double the cell, at q = (0, 0, 1/2), is 29 cm⁻¹, moving the atoms mostly along b, with 84% of its kinetic energy on Bi. Under 40 cm⁻¹ the fit can be off by tens of cm⁻¹, and can hide a weak instability. A mode can be low because its atoms are heavy, so these shares needn't show which atom is held most loosely.", "At 600 K its phonons are strongly damped. Heat then also shifts their frequencies, which is left out, and can change the value by a third or more.", "A separate calculation of its harmonic spectrum, by frozen waves, found no imaginary mode at its own wavevectors."]}, "run_times": {"this_property": ["Drawing of randomly displaced supercells: 2 s on 4 vCPUs (AMD EPYC).", "r²SCAN+rVV10 single point, 136 runs: from 6 s (27 atoms, 12 k-points) to 25 s (36 atoms, 12 k-points) on 16 vCPUs, summing to 24 min.", "r²SCAN+rVV10 single point, 26 runs (27 atoms): from 14 s to 20 s (both of those: 2×2×2 k-mesh) on 4 vCPUs (AMD EPYC), summing to 7.5 min.", "r²SCAN DFPT permittivity and Born charges with their ground state (9 atoms, 81 k-points, further k-points of its own for the field's response): 31 s on 16 vCPUs (AMD EPYC).", "phono3py and FourPhonon, phonon Boltzmann transport with three-phonon scattering and randomly sampled four-phonon processes, after a fit of force constants to given forces (9 atoms, 1,050 three-phonon q-points): 5.3 min on 16 vCPUs (AMD EPYC).", "Together these used 8.5 vCPU-hours."]}}